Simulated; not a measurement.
{"series": "A molecule breaks one of a surface atom's bonds (the proton's relay: none; the surface: Si₀.₅Ge₀.₅(100)-(2×1), with one H on each dimer atom; the site: 1; the bond: to *SiH (a dimer bond); the atom's end groups: H; the atom's bonds to the solid: 3)", "what_changes": "the etchant", "about": "These values are gathered from the members' own records, and the series may have further members that aren't given here. A pair of members is compared in the methods that have both. The methods disagree on it if two put it in opposite orders, each by more than any stated margin, and it's otherwise too close to tell if one is within that margin. Signs are counted likewise. A percentage is null where the mean size is within the margin. Agreement between methods doesn't show that they're right.", "quantities": [{"quantity": "the barrier from the lowest earlier minimum on the surface to the saddle, in eV", "methods_and_checks": [{"for": ["Cl₂"], "about": "Plane-wave PAW DFT on slabs in the DFT code, with no zero-point terms. A learned potential proposed the structures, r²SCAN+rVV10 converged them, and any other method is a single point on those. Where 17 saddles from the same search were set against experiments, mostly for small molecules on silicon and metals, r²SCAN+rVV10's energy from the gas was off by 0.38 eV on average (70% of their mean size), and too low in 16. Against seven measured activation energies of eliminations from silanes, halodisilanes and germanes in the gas, r²SCAN+rVV10 with zero-point terms was off by 0.18 eV on average (8%), and missed our mark on the changes between like reactions (0.28 eV off, or about 100% of their mean size). On those molecules ωB97M-V (7%) and CCSD(T) (5%) met our marks. The highest step of one atom's removal didn't predict the measured activation energies of eight whole etches of Si and SiO₂, and missed our mark. Three of those, all by halogens or their atoms, had a stage for which no path to a stable product was found, and the other five were off by 0.8 eV on average (about 80%). RPBE has no dispersion term, so can put a state that dispersion binds, as it does a large adsorbed molecule, far too high. The methods' agreement is therefore also counted without it. A value “on a cluster” is a hybrid's on the slab, corrected to the named method on a cluster that is cut from it, and so isn't independent of that hybrid's."}, {"for": ["F₂", "HCl", "HF", "H₂O", "H₂O₂"], "about": "Plane-wave PAW DFT on slabs in the DFT code, with no zero-point terms. A learned potential proposed the structures, r²SCAN+rVV10 converged them, and any other method is a single point on those. Where 17 saddles from the same search were set against experiments, mostly for small molecules on silicon and metals, r²SCAN+rVV10's energy from the gas was off by 0.38 eV on average (70% of their mean size), and too low in 16. Against seven measured activation energies of eliminations from silanes, halodisilanes and germanes in the gas, r²SCAN+rVV10 with zero-point terms was off by 0.18 eV on average (8%), and missed our mark on the changes between like reactions (0.28 eV off, or about 100% of their mean size). On those molecules ωB97M-V (7%) and CCSD(T) (5%) met our marks. The highest step of one atom's removal didn't predict the measured activation energies of eight whole etches of Si and SiO₂, and missed our mark. Three of those, all by halogens or their atoms, had a stage for which no path to a stable product was found, and the other five were off by 0.8 eV on average (about 80%). RPBE has no dispersion term, so can put a state that dispersion binds, as it does a large adsorbed molecule, far too high. The methods' agreement is therefore also counted without it."}], "members": [{"member": "Cl₂", "note": "Its own record lists a doubt.", "r²SCAN+rVV10": 0.34, "HSE06-D3(BJ)": 0.54, "rev-vdW-DF2": 0.26, "RPBE": 0.36, "ωB97M-V on a cluster": 0.77}, {"member": "F₂", "note": "No path was found. A search for the etchant's first reaction there has a record of its own."}, {"member": "HCl", "note": "Its own record lists a doubt.", "r²SCAN+rVV10": 1.34, "HSE06-D3(BJ)": 1.48, "rev-vdW-DF2": 1.22, "RPBE": 1.39, "ωB97M-V": 1.59}, {"member": "HF", "note": "Its own record lists a doubt.", "r²SCAN+rVV10": 1.59, "HSE06-D3(BJ)": 1.62, "rev-vdW-DF2": 1.41, "RPBE": 1.45, "ωB97M-V": 1.79}, {"member": "H₂O", "note": "Its own record lists a doubt.", "r²SCAN+rVV10": 1.54, "HSE06-D3(BJ)": 1.53, "rev-vdW-DF2": 1.37, "RPBE": 1.43, "ωB97M-V": 1.72}, {"member": "H₂O₂", "note": "No path was found. A search for the etchant's first reaction there has a record of its own."}], "agreement": {"margin": 0.03, "all methods but RPBE and ωB97M-V on a cluster": {"on_each_member's_sign": {"agree": 4, "disagree": 0}, "on_each_pair's_order": {"agree": 6, "disagree": 0}}, "all methods": {"on_each_member's_sign": {"agree": 4, "disagree": 0}, "on_each_pair's_order": {"agree": 5, "disagree": 0, "too_close_to_tell": 1}}, "HSE06-D3(BJ) against r²SCAN+rVV10": {"on_each_member's_sign": {"agree": 4, "disagree": 0}, "on_each_pair's_order": {"agree": 6, "disagree": 0}, "mean_difference": 0.09, "mean_absolute_difference_as_percent_of_the_mean_size": 7.9, "mean_absolute_difference_in_changes_between_members_as_percent_of_their_mean_size": 18.7}, "rev-vdW-DF2 against r²SCAN+rVV10": {"on_each_member's_sign": {"agree": 4, "disagree": 0}, "on_each_pair's_order": {"agree": 6, "disagree": 0}, "mean_difference": -0.138, "mean_absolute_difference_as_percent_of_the_mean_size": 11.4, "mean_absolute_difference_in_changes_between_members_as_percent_of_their_mean_size": 8.9}, "ωB97M-V against r²SCAN+rVV10": {"on_each_member's_sign": {"agree": 3, "disagree": 0}, "on_each_pair's_order": {"agree": 3, "disagree": 0}, "mean_difference": 0.21, "mean_absolute_difference_as_percent_of_the_mean_size": 14.1, "mean_absolute_difference_in_changes_between_members_as_percent_of_their_mean_size": 28.0}, "RPBE against r²SCAN+rVV10": {"on_each_member's_sign": {"agree": 4, "disagree": 0}, "on_each_pair's_order": {"agree": 5, "disagree": 0, "too_close_to_tell": 1}, "mean_difference": -0.045, "mean_absolute_difference_as_percent_of_the_mean_size": 6.7, "mean_absolute_difference_in_changes_between_members_as_percent_of_their_mean_size": 17.7}}}, {"quantity": "the largest rise on the whole way from the reactants to the products, any desorption included, in eV", "methods_and_checks": [{"for": ["Cl₂"], "about": "Plane-wave PAW DFT on slabs in the DFT code, with no zero-point terms. A learned potential proposed the structures, r²SCAN+rVV10 converged them, and any other method is a single point on those. Where 17 saddles from the same search were set against experiments, mostly for small molecules on silicon and metals, r²SCAN+rVV10's energy from the gas was off by 0.38 eV on average (70% of their mean size), and too low in 16. Against seven measured activation energies of eliminations from silanes, halodisilanes and germanes in the gas, r²SCAN+rVV10 with zero-point terms was off by 0.18 eV on average (8%), and missed our mark on the changes between like reactions (0.28 eV off, or about 100% of their mean size). On those molecules ωB97M-V (7%) and CCSD(T) (5%) met our marks. The highest step of one atom's removal didn't predict the measured activation energies of eight whole etches of Si and SiO₂, and missed our mark. Three of those, all by halogens or their atoms, had a stage for which no path to a stable product was found, and the other five were off by 0.8 eV on average (about 80%). RPBE has no dispersion term, so can put a state that dispersion binds, as it does a large adsorbed molecule, far too high. The methods' agreement is therefore also counted without it. A value “on a cluster” is a hybrid's on the slab, corrected to the named method on a cluster that is cut from it, and so isn't independent of that hybrid's."}, {"for": ["F₂", "HCl", "HF", "H₂O", "H₂O₂"], "about": "Plane-wave PAW DFT on slabs in the DFT code, with no zero-point terms. A learned potential proposed the structures, r²SCAN+rVV10 converged them, and any other method is a single point on those. Where 17 saddles from the same search were set against experiments, mostly for small molecules on silicon and metals, r²SCAN+rVV10's energy from the gas was off by 0.38 eV on average (70% of their mean size), and too low in 16. Against seven measured activation energies of eliminations from silanes, halodisilanes and germanes in the gas, r²SCAN+rVV10 with zero-point terms was off by 0.18 eV on average (8%), and missed our mark on the changes between like reactions (0.28 eV off, or about 100% of their mean size). On those molecules ωB97M-V (7%) and CCSD(T) (5%) met our marks. The highest step of one atom's removal didn't predict the measured activation energies of eight whole etches of Si and SiO₂, and missed our mark. Three of those, all by halogens or their atoms, had a stage for which no path to a stable product was found, and the other five were off by 0.8 eV on average (about 80%). RPBE has no dispersion term, so can put a state that dispersion binds, as it does a large adsorbed molecule, far too high. The methods' agreement is therefore also counted without it."}], "members": [{"member": "Cl₂", "note": "Its own record lists a doubt.", "r²SCAN+rVV10": 0.34, "HSE06-D3(BJ)": 0.54, "rev-vdW-DF2": 0.26, "RPBE": 0.43, "ωB97M-V on a cluster": 0.77}, {"member": "F₂", "note": "No path was found. A search for the etchant's first reaction there has a record of its own."}, {"member": "HCl", "note": "Its own record lists a doubt.", "r²SCAN+rVV10": 1.34, "HSE06-D3(BJ)": 1.48, "rev-vdW-DF2": 1.22, "RPBE": 1.52, "ωB97M-V": 1.59}, {"member": "HF", "note": "Its own record lists a doubt.", "r²SCAN+rVV10": 1.59, "HSE06-D3(BJ)": 1.62, "rev-vdW-DF2": 1.41, "RPBE": 1.49, "ωB97M-V": 1.79}, {"member": "H₂O", "note": "Its own record lists a doubt.", "r²SCAN+rVV10": 1.54, "HSE06-D3(BJ)": 1.53, "rev-vdW-DF2": 1.37, "RPBE": 1.53, "ωB97M-V": 1.72}, {"member": "H₂O₂", "note": "No path was found. A search for the etchant's first reaction there has a record of its own."}], "agreement": {"margin": 0.03, "all methods but RPBE and ωB97M-V on a cluster": {"on_each_member's_sign": {"agree": 4, "disagree": 0}, "on_each_pair's_order": {"agree": 6, "disagree": 0}}, "all methods": {"on_each_member's_sign": {"agree": 4, "disagree": 0}, "on_each_pair's_order": {"agree": 3, "disagree": 1, "too_close_to_tell": 2}}, "HSE06-D3(BJ) against r²SCAN+rVV10": {"on_each_member's_sign": {"agree": 4, "disagree": 0}, "on_each_pair's_order": {"agree": 6, "disagree": 0}, "mean_difference": 0.09, "mean_absolute_difference_as_percent_of_the_mean_size": 7.9, "mean_absolute_difference_in_changes_between_members_as_percent_of_their_mean_size": 18.7}, "rev-vdW-DF2 against r²SCAN+rVV10": {"on_each_member's_sign": {"agree": 4, "disagree": 0}, "on_each_pair's_order": {"agree": 6, "disagree": 0}, "mean_difference": -0.138, "mean_absolute_difference_as_percent_of_the_mean_size": 11.4, "mean_absolute_difference_in_changes_between_members_as_percent_of_their_mean_size": 8.9}, "ωB97M-V against r²SCAN+rVV10": {"on_each_member's_sign": {"agree": 3, "disagree": 0}, "on_each_pair's_order": {"agree": 3, "disagree": 0}, "mean_difference": 0.21, "mean_absolute_difference_as_percent_of_the_mean_size": 14.1, "mean_absolute_difference_in_changes_between_members_as_percent_of_their_mean_size": 28.0}, "RPBE against r²SCAN+rVV10": {"on_each_member's_sign": {"agree": 4, "disagree": 0}, "on_each_pair's_order": {"agree": 3, "disagree": 1, "too_close_to_tell": 2}, "mean_difference": 0.04, "mean_absolute_difference_as_percent_of_the_mean_size": 7.9, "mean_absolute_difference_in_changes_between_members_as_percent_of_their_mean_size": 23.8}}}, {"quantity": "the saddle's energy from the gas, in eV", "methods_and_checks": [{"for": ["Cl₂"], "about": "Plane-wave PAW DFT on slabs in the DFT code, with no zero-point terms. A learned potential proposed the structures, r²SCAN+rVV10 converged them, and any other method is a single point on those. Where 17 saddles from the same search were set against experiments, mostly for small molecules on silicon and metals, r²SCAN+rVV10's energy from the gas was off by 0.38 eV on average (70% of their mean size), and too low in 16. Against seven measured activation energies of eliminations from silanes, halodisilanes and germanes in the gas, r²SCAN+rVV10 with zero-point terms was off by 0.18 eV on average (8%), and missed our mark on the changes between like reactions (0.28 eV off, or about 100% of their mean size). On those molecules ωB97M-V (7%) and CCSD(T) (5%) met our marks. The highest step of one atom's removal didn't predict the measured activation energies of eight whole etches of Si and SiO₂, and missed our mark. Three of those, all by halogens or their atoms, had a stage for which no path to a stable product was found, and the other five were off by 0.8 eV on average (about 80%). RPBE has no dispersion term, so can put a state that dispersion binds, as it does a large adsorbed molecule, far too high. The methods' agreement is therefore also counted without it. A value “on a cluster” is a hybrid's on the slab, corrected to the named method on a cluster that is cut from it, and so isn't independent of that hybrid's."}, {"for": ["F₂", "HCl", "HF", "H₂O", "H₂O₂"], "about": "Plane-wave PAW DFT on slabs in the DFT code, with no zero-point terms. A learned potential proposed the structures, r²SCAN+rVV10 converged them, and any other method is a single point on those. Where 17 saddles from the same search were set against experiments, mostly for small molecules on silicon and metals, r²SCAN+rVV10's energy from the gas was off by 0.38 eV on average (70% of their mean size), and too low in 16. Against seven measured activation energies of eliminations from silanes, halodisilanes and germanes in the gas, r²SCAN+rVV10 with zero-point terms was off by 0.18 eV on average (8%), and missed our mark on the changes between like reactions (0.28 eV off, or about 100% of their mean size). On those molecules ωB97M-V (7%) and CCSD(T) (5%) met our marks. The highest step of one atom's removal didn't predict the measured activation energies of eight whole etches of Si and SiO₂, and missed our mark. Three of those, all by halogens or their atoms, had a stage for which no path to a stable product was found, and the other five were off by 0.8 eV on average (about 80%). RPBE has no dispersion term, so can put a state that dispersion binds, as it does a large adsorbed molecule, far too high. The methods' agreement is therefore also counted without it."}], "members": [{"member": "Cl₂", "note": "Its own record lists a doubt.", "r²SCAN+rVV10": 0.03, "HSE06-D3(BJ)": 0.23, "rev-vdW-DF2": -0.08, "RPBE": 0.43, "ωB97M-V on a cluster": 0.62}, {"member": "F₂", "note": "No path was found. A search for the etchant's first reaction there has a record of its own."}, {"member": "HCl", "note": "Its own record lists a doubt.", "r²SCAN+rVV10": 1.14, "HSE06-D3(BJ)": 1.23, "rev-vdW-DF2": 1.04, "RPBE": 1.52, "ωB97M-V": 1.37}, {"member": "HF", "note": "Its own record lists a doubt.", "r²SCAN+rVV10": 1.35, "HSE06-D3(BJ)": 1.43, "rev-vdW-DF2": 1.22, "RPBE": 1.49, "ωB97M-V": 1.57}, {"member": "H₂O", "note": "Its own record lists a doubt.", "r²SCAN+rVV10": 1.29, "HSE06-D3(BJ)": 1.3, "rev-vdW-DF2": 1.17, "RPBE": 1.53, "ωB97M-V": 1.46}, {"member": "H₂O₂", "note": "No path was found. A search for the etchant's first reaction there has a record of its own."}], "agreement": {"margin": 0.03, "all methods but RPBE and ωB97M-V on a cluster": {"on_each_member's_sign": {"agree": 3, "disagree": 1}, "on_each_pair's_order": {"agree": 6, "disagree": 0}}, "all methods": {"on_each_member's_sign": {"agree": 3, "disagree": 1}, "on_each_pair's_order": {"agree": 3, "disagree": 1, "too_close_to_tell": 2}}, "HSE06-D3(BJ) against r²SCAN+rVV10": {"on_each_member's_sign": {"agree": 3, "disagree": 0, "too_close_to_tell": 1}, "on_each_pair's_order": {"agree": 6, "disagree": 0}, "mean_difference": 0.095, "mean_absolute_difference_as_percent_of_the_mean_size": 10.0, "mean_absolute_difference_in_changes_between_members_as_percent_of_their_mean_size": 14.1}, "rev-vdW-DF2 against r²SCAN+rVV10": {"on_each_member's_sign": {"agree": 3, "disagree": 0, "too_close_to_tell": 1}, "on_each_pair's_order": {"agree": 6, "disagree": 0}, "mean_difference": -0.115, "mean_absolute_difference_as_percent_of_the_mean_size": 12.1, "mean_absolute_difference_in_changes_between_members_as_percent_of_their_mean_size": 2.4}, "ωB97M-V against r²SCAN+rVV10": {"on_each_member's_sign": {"agree": 3, "disagree": 0}, "on_each_pair's_order": {"agree": 3, "disagree": 0}, "mean_difference": 0.207, "mean_absolute_difference_as_percent_of_the_mean_size": 16.4, "mean_absolute_difference_in_changes_between_members_as_percent_of_their_mean_size": 28.6}, "RPBE against r²SCAN+rVV10": {"on_each_member's_sign": {"agree": 3, "disagree": 0, "too_close_to_tell": 1}, "on_each_pair's_order": {"agree": 3, "disagree": 1, "too_close_to_tell": 2}, "mean_difference": 0.29, "mean_absolute_difference_as_percent_of_the_mean_size": 30.4, "mean_absolute_difference_in_changes_between_members_as_percent_of_their_mean_size": 22.4}}}, {"quantity": "the adsorption energy, in eV", "methods_and_checks": [{"for": ["Cl₂"], "about": "Plane-wave PAW DFT on slabs in the DFT code, with no zero-point terms. A learned potential proposed the structures, r²SCAN+rVV10 converged them, and any other method is a single point on those. Where 17 saddles from the same search were set against experiments, mostly for small molecules on silicon and metals, r²SCAN+rVV10's energy from the gas was off by 0.38 eV on average (70% of their mean size), and too low in 16. Against seven measured activation energies of eliminations from silanes, halodisilanes and germanes in the gas, r²SCAN+rVV10 with zero-point terms was off by 0.18 eV on average (8%), and missed our mark on the changes between like reactions (0.28 eV off, or about 100% of their mean size). On those molecules ωB97M-V (7%) and CCSD(T) (5%) met our marks. The highest step of one atom's removal didn't predict the measured activation energies of eight whole etches of Si and SiO₂, and missed our mark. Three of those, all by halogens or their atoms, had a stage for which no path to a stable product was found, and the other five were off by 0.8 eV on average (about 80%). RPBE has no dispersion term, so can put a state that dispersion binds, as it does a large adsorbed molecule, far too high. The methods' agreement is therefore also counted without it. A value “on a cluster” is a hybrid's on the slab, corrected to the named method on a cluster that is cut from it, and so isn't independent of that hybrid's."}, {"for": ["HCl", "HF", "H₂O"], "about": "Plane-wave PAW DFT on slabs in the DFT code, with no zero-point terms. A learned potential proposed the structures, r²SCAN+rVV10 converged them, and any other method is a single point on those. Where 17 saddles from the same search were set against experiments, mostly for small molecules on silicon and metals, r²SCAN+rVV10's energy from the gas was off by 0.38 eV on average (70% of their mean size), and too low in 16. Against seven measured activation energies of eliminations from silanes, halodisilanes and germanes in the gas, r²SCAN+rVV10 with zero-point terms was off by 0.18 eV on average (8%), and missed our mark on the changes between like reactions (0.28 eV off, or about 100% of their mean size). On those molecules ωB97M-V (7%) and CCSD(T) (5%) met our marks. The highest step of one atom's removal didn't predict the measured activation energies of eight whole etches of Si and SiO₂, and missed our mark. Three of those, all by halogens or their atoms, had a stage for which no path to a stable product was found, and the other five were off by 0.8 eV on average (about 80%). RPBE has no dispersion term, so can put a state that dispersion binds, as it does a large adsorbed molecule, far too high. The methods' agreement is therefore also counted without it."}], "members": [{"member": "Cl₂", "note": "Its own record lists a doubt.", "r²SCAN+rVV10": -0.3, "HSE06-D3(BJ)": -0.3, "rev-vdW-DF2": -0.33, "RPBE": 0.07, "ωB97M-V on a cluster": -0.15}, {"member": "HCl", "note": "Its own record lists a doubt.", "r²SCAN+rVV10": -0.2, "HSE06-D3(BJ)": -0.25, "rev-vdW-DF2": -0.18, "RPBE": 0.14, "ωB97M-V": -0.22}, {"member": "HF", "note": "Its own record lists a doubt.", "r²SCAN+rVV10": -0.24, "HSE06-D3(BJ)": -0.19, "rev-vdW-DF2": -0.2, "RPBE": 0.03, "ωB97M-V": -0.22}, {"member": "H₂O", "note": "Its own record lists a doubt.", "r²SCAN+rVV10": -0.25, "HSE06-D3(BJ)": -0.23, "rev-vdW-DF2": -0.21, "RPBE": 0.1, "ωB97M-V": -0.26}], "agreement": {"margin": 0.03, "all methods but RPBE and ωB97M-V on a cluster": {"on_each_member's_sign": {"agree": 4, "disagree": 0}, "on_each_pair's_order": {"agree": 3, "disagree": 1, "too_close_to_tell": 2}}, "all methods": {"on_each_member's_sign": {"agree": 0, "disagree": 3, "too_close_to_tell": 1}, "on_each_pair's_order": {"agree": 1, "disagree": 3, "too_close_to_tell": 2}}, "HSE06-D3(BJ) against r²SCAN+rVV10": {"on_each_member's_sign": {"agree": 4, "disagree": 0}, "on_each_pair's_order": {"agree": 3, "disagree": 1, "too_close_to_tell": 2}, "mean_difference": 0.005, "mean_absolute_difference_as_percent_of_the_mean_size": 12.1, "mean_absolute_difference_in_changes_between_members_as_percent_of_their_mean_size": 103.2}, "rev-vdW-DF2 against r²SCAN+rVV10": {"on_each_member's_sign": {"agree": 4, "disagree": 0}, "on_each_pair's_order": {"agree": 3, "disagree": 0, "too_close_to_tell": 3}, "mean_difference": 0.0175, "mean_absolute_difference_as_percent_of_the_mean_size": 13.1, "mean_absolute_difference_in_changes_between_members_as_percent_of_their_mean_size": 74.2}, "ωB97M-V against r²SCAN+rVV10": {"on_each_member's_sign": {"agree": 3, "disagree": 0}, "on_each_pair's_order": {"agree": 1, "disagree": 0, "too_close_to_tell": 2}, "mean_difference": -0.00333, "mean_absolute_difference_as_percent_of_the_mean_size": 7.2, "mean_absolute_difference_in_changes_between_members_as_percent_of_their_mean_size": 80.0}, "RPBE against r²SCAN+rVV10": {"on_each_member's_sign": {"agree": 0, "disagree": 3, "too_close_to_tell": 1}, "on_each_pair's_order": {"agree": 3, "disagree": 1, "too_close_to_tell": 2}, "mean_difference": 0.333, "mean_absolute_difference_as_percent_of_the_mean_size": 134.3, "mean_absolute_difference_in_changes_between_members_as_percent_of_their_mean_size": 100.0}}}, {"quantity": "the reaction energy, in eV", "methods_and_checks": [{"for": ["Cl₂"], "about": "Plane-wave PAW DFT on slabs in the DFT code, with no zero-point terms. A learned potential proposed the structures, r²SCAN+rVV10 converged them, and any other method is a single point on those. Where 17 saddles from the same search were set against experiments, mostly for small molecules on silicon and metals, r²SCAN+rVV10's energy from the gas was off by 0.38 eV on average (70% of their mean size), and too low in 16. Against seven measured activation energies of eliminations from silanes, halodisilanes and germanes in the gas, r²SCAN+rVV10 with zero-point terms was off by 0.18 eV on average (8%), and missed our mark on the changes between like reactions (0.28 eV off, or about 100% of their mean size). On those molecules ωB97M-V (7%) and CCSD(T) (5%) met our marks. The highest step of one atom's removal didn't predict the measured activation energies of eight whole etches of Si and SiO₂, and missed our mark. Three of those, all by halogens or their atoms, had a stage for which no path to a stable product was found, and the other five were off by 0.8 eV on average (about 80%). RPBE has no dispersion term, so can put a state that dispersion binds, as it does a large adsorbed molecule, far too high. The methods' agreement is therefore also counted without it. A value “on a cluster” is a hybrid's on the slab, corrected to the named method on a cluster that is cut from it, and so isn't independent of that hybrid's."}, {"for": ["F₂", "HCl", "HF", "H₂O", "H₂O₂"], "about": "Plane-wave PAW DFT on slabs in the DFT code, with no zero-point terms. A learned potential proposed the structures, r²SCAN+rVV10 converged them, and any other method is a single point on those. Where 17 saddles from the same search were set against experiments, mostly for small molecules on silicon and metals, r²SCAN+rVV10's energy from the gas was off by 0.38 eV on average (70% of their mean size), and too low in 16. Against seven measured activation energies of eliminations from silanes, halodisilanes and germanes in the gas, r²SCAN+rVV10 with zero-point terms was off by 0.18 eV on average (8%), and missed our mark on the changes between like reactions (0.28 eV off, or about 100% of their mean size). On those molecules ωB97M-V (7%) and CCSD(T) (5%) met our marks. The highest step of one atom's removal didn't predict the measured activation energies of eight whole etches of Si and SiO₂, and missed our mark. Three of those, all by halogens or their atoms, had a stage for which no path to a stable product was found, and the other five were off by 0.8 eV on average (about 80%). RPBE has no dispersion term, so can put a state that dispersion binds, as it does a large adsorbed molecule, far too high. The methods' agreement is therefore also counted without it."}], "members": [{"member": "Cl₂", "note": "Its own record lists a doubt. It's to the lowest product found. The path's own is -3.28 eV in r²SCAN+rVV10. ", "r²SCAN+rVV10": -3.45, "HSE06-D3(BJ)": -3.46, "rev-vdW-DF2": -3.2, "RPBE": -2.61, "ωB97M-V on a cluster": -3.52}, {"member": "F₂", "note": "Its own record lists a doubt. A search for the etchant's first reaction there has a record of its own. It's to the lowest product found. The first search's product gives -7.13 eV in r²SCAN+rVV10.", "r²SCAN+rVV10": -7.21, "HSE06-D3(BJ)": -7.06, "rev-vdW-DF2": -6.88, "RPBE": -6.37, "ωB97M-V": -7.3}, {"member": "HCl", "note": "Its own record lists a doubt.", "r²SCAN+rVV10": -0.71, "HSE06-D3(BJ)": -0.72, "rev-vdW-DF2": -0.68, "RPBE": -0.27, "ωB97M-V": -0.75}, {"member": "HF", "note": "Its own record lists a doubt. It's to the lowest product found. The path's own is -0.50 eV in r²SCAN+rVV10. ", "r²SCAN+rVV10": -0.61, "HSE06-D3(BJ)": -0.42, "rev-vdW-DF2": -0.52, "RPBE": -0.14, "ωB97M-V": -0.64}, {"member": "H₂O", "note": "Its own record lists a doubt. It's to the lowest product found. The path's own is -0.09 eV in r²SCAN+rVV10. ", "r²SCAN+rVV10": -0.19, "HSE06-D3(BJ)": -0.07, "rev-vdW-DF2": -0.13, "RPBE": 0.34, "ωB97M-V": -0.25}, {"member": "H₂O₂", "note": "Its own record lists a doubt. A search for the etchant's first reaction there has a record of its own.", "r²SCAN+rVV10": -4.71, "HSE06-D3(BJ)": -4.58, "rev-vdW-DF2": -4.44, "RPBE": -3.85, "ωB97M-V": -4.73}], "agreement": {"margin": 0.03, "all methods but RPBE and ωB97M-V on a cluster": {"on_each_member's_sign": {"agree": 6, "disagree": 0}, "on_each_pair's_order": {"agree": 15, "disagree": 0}}, "all methods": {"on_each_member's_sign": {"agree": 5, "disagree": 1}, "on_each_pair's_order": {"agree": 15, "disagree": 0}}, "HSE06-D3(BJ) against r²SCAN+rVV10": {"on_each_member's_sign": {"agree": 6, "disagree": 0}, "on_each_pair's_order": {"agree": 15, "disagree": 0}, "mean_difference": 0.095, "mean_absolute_difference_as_percent_of_the_mean_size": 3.6, "mean_absolute_difference_in_changes_between_members_as_percent_of_their_mean_size": 3.0}, "rev-vdW-DF2 against r²SCAN+rVV10": {"on_each_member's_sign": {"agree": 6, "disagree": 0}, "on_each_pair's_order": {"agree": 15, "disagree": 0}, "mean_difference": 0.172, "mean_absolute_difference_as_percent_of_the_mean_size": 6.1, "mean_absolute_difference_in_changes_between_members_as_percent_of_their_mean_size": 4.6}, "ωB97M-V against r²SCAN+rVV10": {"on_each_member's_sign": {"agree": 5, "disagree": 0}, "on_each_pair's_order": {"agree": 10, "disagree": 0}, "mean_difference": -0.048, "mean_absolute_difference_as_percent_of_the_mean_size": 1.8, "mean_absolute_difference_in_changes_between_members_as_percent_of_their_mean_size": 0.9}, "RPBE against r²SCAN+rVV10": {"on_each_member's_sign": {"agree": 5, "disagree": 1}, "on_each_pair's_order": {"agree": 15, "disagree": 0}, "mean_difference": 0.663, "mean_absolute_difference_as_percent_of_the_mean_size": 23.6, "mean_absolute_difference_in_changes_between_members_as_percent_of_their_mean_size": 7.0}}}]}